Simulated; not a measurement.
{"formula": "HgMnF2", "space_group": "R-3m", "property": "magnetic ground state among collinear orders", "method": {"name": "r²SCAN+U+rVV10 (U = 1.7 eV on Mn)", "program": "dft", "known_error": "On oxides and halides with a U in our tests, it told rightly whether a magnet has a net moment or is an antiferromagnet in 158 of 184, missed measured ordered moments by 0.3 μB on average, and gave an order to 10 of 11 that really have none. Its competing phases and elements may have used any of our builds. Put on one zero, their energies agreed within 0.13 meV per atom in nine of ten, but about one magnetic run in fifty ended in another state."}, "notes": ["The moments are spins alone, and a site's is that within a sphere whose radius is about 0.4 of its atom's shortest bond.", "The values with spin–orbit coupling rest on a further run, with no atom moved and the spins started along c. All the others leave it out."], "caution": "Some of these results are doubtful; see the notes after them.", "structure": {"cell": {"a": 3.309, "c": 24.287}, "sites": [["Hg", "3a", 0, 0, 0], ["Mn", "3b", 0, 0, 0.5], ["F", "6c", 0, 0, 0.1279]], "relaxed_in": "r²SCAN+U+rVV10 (U = 1.7 eV on Mn)", "starting_structure": "a calculated one from the Alexandria database"}, "values": {"magnetic_order": "ferromagnetic", "kind_of_order_is_decided_in_this_method": false, "net_moment_μB_per_formula_unit": 5.0, "magnetisation_T": 0.76, "site_moments_μB": {"Mn": 4.28, "F": 0.08}, "with_spin_orbit": {"sizes_of_spin_moments_μB": {"Mn": 4.28}, "net_spin_moment_μB_per_formula_unit": 5.0}, "without_it_on_the_same_k_points": {"sizes_of_spin_moments_μB": {"Mn": 4.28}, "net_spin_moment_μB_per_formula_unit": 5.0}, "list_of_orders": [{"order": "spins opposed in none of the Mn–Mn pairs at 3.31 Å and all at 8.32 Å", "energy_meV_per_magnetic_atom": 0.0}, {"order": "spins opposed in none of the Mn–Mn pairs at 3.31 Å and half at 8.32 Å", "energy_meV_per_magnetic_atom": 0.0}, {"order": "parallel spins", "energy_meV_per_magnetic_atom": 0}, {"order": "spins opposed in 1/3 of the Mn–Mn pairs at 3.31 Å and 1/6 at 8.32 Å", "energy_meV_per_magnetic_atom": 2.8}]}, "ground_state": {"method": "r²SCAN+U+rVV10", "program": "dft", "energy_above_hull_meV_per_atom": 156}, "notes_on_the_results": {"notes": ["By their coarse meshes of k-points, the list's energies can be several meV off.", "The crystal's strongest bonds, judged by their lengths, formed layers before its relaxation, and now form a three-dimensional network.", "The magnetic order is undecided, since the lowest states are too close to rank with confidence. One of them has opposed spins and no net moment, and the values are for another.", "This is the lowest state found from ten collinear starts. The list's distances and energies, per Mn, are from rougher runs with fewer k-points, on the structure relaxed from parallel spins. With the two compared states relaxed and with the full k-points, the best other state lies within 0.1 meV per Mn of it. The gap depends on the order: in r²SCAN+U+rVV10 and on the same k-points, another state, with opposed spins and no net moment, has a gap of 0.26 eV. The list leaves out further states, from +5.6 up.", "The electrons with a U may settle in several states, and this is the lowest that a search found in this cell.", "It is a half-metal, with its gap in the minority spin.", "The crystal comes out as a metal with its U, which suits insulators: a U favours moments, and an order of charges or orbitals that would open a gap can be missed."]}}